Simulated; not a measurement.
{"formula": "TiNbAlC", "space_group": "P-6m2", "property": "relaxed structure and formation energy", "method": {"name": "r²SCAN", "program": "dft", "known_error": "On alloys and other crystals with few anions or none in our tests, it missed measured formation enthalpies by 0.05 eV per atom and volumes by 1.5% on average. Its competing phases and elements may have used any of our builds. Put on one zero, their energies agreed within 0.13 meV per atom in nine of ten, but about one magnetic run in fifty ended in another state."}, "notes": ["A learned potential took the relaxation's first steps, and DFT finished it. No distortion of lower symmetry was looked for, except any that an order of spins or orbitals brings, so the crystal may be unstable against one.", "The hull is built from a list of measured and predicted phases of these elements, in the same method. Most of those were relaxed by a learned potential and then loosely by DFT, which in a few left the potential's cell as it was.", "In our tests the cohesive energies of 22 transition metals missed by 0.4 eV per atom on average, and a compound carries its elements' errors in proportion.", "The states at the Fermi level are averaged over about 0.1 eV.", "A label such as Al1 counts that element's sites, in the structure's order.", "The formation energy is relative to ω-Ti (lower in r²SCAN than its usual form), bcc Nb, fcc Al and graphite."], "values": {"formation_energy_eV_per_atom": -0.721, "energy_above_hull_meV_per_atom": 0, "cohesive_energy_eV_per_atom": 6.3, "band_gap_eV": 0.0, "states_at_fermi_level_per_eV_per_atom": 0.32, "unenhanced_sommerfeld_coefficient_mJ_per_K2_per_mol_of_atoms": 0.76, "density_g_per_cm3": 5.27, "volume_Å3_per_atom": 14.15, "magnetic_order": "none", "dimensions_of_bonding": 3, "is_polar": false, "nearest_neighbours_Å": {"Ti–C": 2.1, "Nb–C": 2.19, "Nb–Al": 2.87, "Ti–Al": 2.87}, "neighbours": {"Ti": "3 C at 2.10 Å, 3 Al at 2.87 Å, 3 Nb at 3.00 Å and 6 Ti at 3.07 Å", "Nb": "3 C at 2.19 Å, 3 Al at 2.87 Å, 3 Ti at 3.00 Å and 6 Nb at 3.07 Å", "Al1": "6 Nb at 2.87 Å and 6 Al at 3.07 Å [anticuboctahedron]", "Al2": "6 Ti at 2.87 Å and 6 Al at 3.07 Å [anticuboctahedron]", "C": "3 Ti at 2.10 Å and 3 Nb at 2.19 Å [CTi₃Nb₃ octahedron]"}, "lowest_mixture_of_other_formulas": [{"formula": "Nb3Al2C", "space_group": "P4_132", "share_of_atoms": 0.5, "formation_energy_eV_per_atom": -0.555, "structure_is_from": "the Materials Project"}, {"formula": "Ti3AlC2", "space_group": "P6_3/mmc", "share_of_atoms": 0.5, "formation_energy_eV_per_atom": -0.883, "structure_is_from": "the Materials Project"}], "energy_above_that_mixture_meV_per_atom": -2}, "structure": {"cell": {"a": 3.069, "c": 13.878}, "sites": [["Ti", "2g", 0, 0, 0.3372], ["Nb", "2h", "1/3", "2/3", 0.1628], ["Al", "1a", 0, 0, 0], ["Al", "1d", "1/3", "2/3", 0.5], ["C", "2i", "2/3", "1/3", 0.256]], "relaxed_in": "r²SCAN", "before_relaxation": {"source": "a calculated one from the Open Quantum Materials Database", "space_group": "P-6m2", "cell": {"a": 3.085, "c": 13.871}, "sites": [["Ti", "2g", 0, 0, 0.3374], ["Nb", "2h", "1/3", "2/3", 0.1625], ["Al", "1a", 0, 0, 0], ["Al", "1d", "1/3", "2/3", 0.5], ["C", "2i", "2/3", "1/3", 0.2557]]}}, "notes_on_the_results": {"notes": ["Through its 3 C, Ti shares edges with 3 Nb, and corners with 6 Ti (Ti–C–Ti 94°) and 3 Nb. Through its 3 C, Nb shares edges with 3 Ti, and corners with 3 Ti and 6 Nb (Nb–C–Nb 89°). That count leaves out Al.", "Another structure of this formula, one from the Materials Project in space group P-3m1, lies 23 meV per atom above the crystal.", "No lower state came from starting with parallel or opposed spins."]}, "run_times": {"relaxation_and_ground_state": ["The learned potential PET-MAD, first guess at the structure, which DFT may not use (8 atoms): 9 s on 4 vCPUs (AMD EPYC).", "r²SCAN single point, 8 runs (8 atoms): from 8 s (432 k-points, light settings) to 16 s (432 k-points, spin-polarised, light settings) on 4 vCPUs (AMD EPYC), summing to 1.8 min.", "r²SCAN single point, 3 runs (16 atoms, spin-polarised, light settings): from 14 s to 31 s (both of those: 288 k-points) on 16 vCPUs (AMD EPYC), summing to 65 s.", "r²SCAN relaxation (8 atoms, 432 k-points, 6 steps): 18 s on 4 vCPUs (AMD EPYC).", "r²SCAN relaxation (8 atoms, 1,024 k-points, 4 steps): 10 s on 16 vCPUs (AMD EPYC).", "r²SCAN single point with band energies (8 atoms, 507 k-points, bands at 164 k-points): 22 s on 4 vCPUs (AMD EPYC).", "Together these used 30 vCPU-minutes."]}}